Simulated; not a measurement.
{"formula": "K2BaPuO6", "space_group": "P2_1/c", "property": "relaxed structure and formation energy", "method": {"name": "r²SCAN", "program": "dft", "known_error": "On compounds of Pa to Cm in our tests, with or without rVV10, it missed over 50 measured formation enthalpies by 0.07 to 0.08 eV per atom and 147 volumes by 2.2% on average."}, "notes": ["A learned potential took the relaxation's first steps, and DFT finished it. No distortion of lower symmetry was looked for, except any that an order of spins or orbitals brings, so the crystal may be unstable against one.", "The values with spin–orbit coupling rest on a further run, with no atom moved and the spins started along c. All the others leave it out. With Pa to Cm we haven't tested the coupling's effect on the formation energy against measurement, and it can differ much between functionals and between programs.", "The hull is built from a list of measured and predicted phases of these elements, in the same method. Most of those were relaxed by a learned potential and then loosely by DFT, which in a few left the potential's cell as it was.", "In our tests the cohesive energies of Th to Cm missed by up to 1 eV per atom.", "The density takes Pu's mass number as 244.", "A label such as O1 counts that element's sites, in the structure's order.", "The formation energy is relative to bcc K, bcc Ba, distorted δ-Pu (not its usual form, antiferromagnetic in r²SCAN, unlike the real metal) and O₂ molecules.", "Our list of phases has no other structure of this formula, so none was compared.", "Plutonium has no stable isotope, so this crystal is radioactive.", "Its two gaps alone don't show whether spin–orbit coupling has inverted the bands.", "With spin–orbit coupling a gap in r²SCAN is usually too narrow, unless the bands are inverted, so it needn't be nearer the real one than the gap without.", "r²SCAN can choose the wrong magnetic order, or give one to a crystal that really has none."], "caution": "Some of these results are doubtful; see the notes after them.", "values": {"formation_energy_eV_per_atom": -2.29, "energy_above_hull_meV_per_atom": 99, "cohesive_energy_eV_per_atom": 4.69, "band_gap_eV": 0.7, "gap_is_direct": false, "least_direct_gap_eV": 0.77, "density_g_per_cm3": 5.2, "volume_Å3_per_atom": 17.73, "magnetic_order": "ferrimagnetic", "kind_of_order_is_decided_in_this_method": true, "net_moment_μB_per_formula_unit": 0.0, "formation_energy_with_spin_orbit_eV_per_atom": -2.373, "band_gap_with_spin_orbit_eV": 0.35, "dimensions_of_bonding": 3, "is_polar": false, "nearest_neighbours_Å": {"Pu–O": 1.96, "Ba–O": 2.61, "K–O": 2.72}, "neighbours": {"K": "8 O at 2.72 to 3.26 Å [3 more O at 3.67 to 3.78 Å]", "Ba": "6 O (2 at 2.61, 2 at 2.62 and 2 at 2.66 Å) [BaO₆ octahedron, angles 85 to 95°]", "Pu": "6 O (4 at 1.96 and 2 at 1.97 Å) [PuO₆ octahedron]", "O1": "1 Pu at 1.96 Å, 1 Ba at 2.62 Å and 2 K at 2.72 and 2.82 Å", "O2": "1 Pu at 1.96 Å, 1 Ba at 2.61 Å and 3 K (1 at 2.75 and 2 at 3.10 Å)", "O3": "1 Pu at 1.97 Å, 1 Ba at 2.66 Å and 3 K (1 at 2.76, 1 at 2.96 and 1 at 3.26 Å)"}, "shortest_distances_of_other_pairs_Å": {"K–Ba": 3.69, "K–Pu": 3.73}, "lowest_mixture_of_other_formulas": [{"formula": "KBa2PuO6", "space_group": "P2_1/c", "share_of_atoms": 0.5, "formation_energy_eV_per_atom": -2.764, "structure_is_from": "Alexandria"}, {"formula": "K2PuO4", "space_group": "I4/mmm", "share_of_atoms": 0.35, "formation_energy_eV_per_atom": -2.475, "structure_is_from": "the Materials Project"}, {"formula": "KO2", "space_group": "P2_1/c", "share_of_atoms": 0.15, "formation_energy_eV_per_atom": -0.941, "structure_is_from": "the Materials Project"}], "energy_above_that_mixture_meV_per_atom": 99}, "structure": {"cell": {"a": 6.288, "b": 6.365, "c": 10.839, "beta": 125.2}, "sites": [["K", "4e", 0.2541, 0.033, 0.7465], ["Ba", "2a", 0, 0, 0], ["Pu", "2d", 0.5, 0, 0.5], ["O", "4e", 0.2046, 0.0373, 0.2891], ["O", "4e", 0.2819, 0.6758, 0.0336], ["O", "4e", 0.3793, 0.2462, 0.5529]], "relaxed_in": "r²SCAN", "before_relaxation": {"source": "a calculated one from the Alexandria database", "space_group": "P2_1/c", "cell": {"a": 6.346, "b": 6.456, "c": 11.002, "beta": 125.04}, "sites": [["K", "4e", 0.2545, 0.0326, 0.7463], ["Ba", "2a", 0, 0, 0], ["Pu", "2d", 0.5, 0, 0.5], ["O", "4e", 0.2081, 0.0345, 0.2892], ["O", "4e", 0.2851, 0.6775, 0.035], ["O", "4e", 0.3795, 0.2465, 0.5519]]}}, "notes_on_the_results": {"notes": ["Through its 6 O, Ba shares corners with 6 Pu. Through its 6 O, Pu shares corners with 6 Ba. That count leaves out K.", "The band gap runs from the top of the valence bands at Γ in the spin of the negative moments to the bottom of the conduction bands at the zone-boundary point k = (0.5, 0, 0) in the other. The least direct gap within one spin lies at Γ. Here k is in the reciprocal axes of the conventional cell.", "Where a spin is spread over several atoms, as here, the gap in r²SCAN was typically about half of HSE06's in our tests."]}, "run_times": {"relaxation_and_ground_state": ["The learned potential PET-OMat, first guess at the structure, which DFT may not use (20 atoms): 9 s on 4 vCPUs (AMD EPYC).", "r²SCAN single point, 3 runs (20 atoms, 36 k-points): from 18 s (light settings) to 1.9 min (spin-polarised, light settings) on 4 vCPUs (Intel Xeon), summing to 4.0 min.", "r²SCAN single point, 4 runs (20 atoms): from 16 s (120 k-points) to 2.5 min (36 k-points, spin-polarised) on 16 vCPUs (Intel Xeon), summing to 6.0 min.", "r²SCAN relaxation, 3 runs (20 atoms): from 39 s (60 k-points, 5 steps) to 20 min (120 k-points, spin-polarised, 8 steps) on 16 vCPUs (Intel Xeon), summing to 38 min.", "r²SCAN single point with band energies, 3 runs (20 atoms, spin-polarised): from 55 s (36 k-points, bands at 13 k-points) to 3.0 min (120 k-points, bands at 126 k-points) on 16 vCPUs (Intel Xeon), summing to 5.5 min.", "r²SCAN+SOC single point with band energies, 2 runs (20 atoms, 36 k-points): 3.4 min (bands at 13 k-points) and 13 min (with a search for the band edges over many further k-points) on 16 vCPUs (Intel Xeon).", "Together these used 18 vCPU-hours."]}}